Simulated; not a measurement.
{"formula": "RuSe2Br6", "space_group": "C2/m", "property": "electric field gradients and quadrupole couplings", "method": {"name": "r²SCAN+rVV10", "program": "dft", "known_error": "In our tests on 74 crystals, 83 quadrupole couplings of various elements lay typically 10% from the measured ones, and within 25% four times in five, though small ones can be far off."}, "notes": ["The gradients are for atoms at rest. Vzz is the tensor's principal value of largest size. A coupling is the size of eQVzz/h, for the isotope's tabulated quadrupole moment Q (Stone, IAEA, INDC(NDS)-0833, 2021). A site's number counts its element's sites in the structure's order.", "The remaining notes are on the crystal's structure and ground state.", "The gap of a halide in r²SCAN+rVV10 is typically 25 to 35% too narrow, by our tests."], "values": {"sites": {"Ru": {"Vzz_1e21_V_per_m2": -9.97, "asymmetry": 0.05, "isotope": "101Ru", "quadrupole_coupling_size_MHz": 111, "highest_NQR_line_MHz": 33.3}, "Se": {"Vzz_1e21_V_per_m2": -65.4, "asymmetry": 0.24}, "Br1": {"Vzz_1e21_V_per_m2": -35.1, "asymmetry": 0.39, "Vzz_axis": "along a", "isotope": "79Br", "quadrupole_coupling_size_MHz": 262, "highest_NQR_line_MHz": 134}, "Br2": {"Vzz_1e21_V_per_m2": 75.1, "asymmetry": 0.11, "Vzz_axis": "towards a neighbouring Se", "isotope": "79Br", "quadrupole_coupling_size_MHz": 560, "highest_NQR_line_MHz": 281}}}, "structure": {"cell": {"a": 10.282, "b": 12.911, "c": 3.863, "beta": 95.01}, "sites": [["Ru", "2a", 0, 0, 0], ["Se", "4i", 0.2306, 0, 0.9485], ["Br", "4h", 0, 0.1307, 0.5], ["Br", "8j", 0.1644, 0.3588, 0.755]], "relaxed_in": "r²SCAN+rVV10", "starting_structure": "a calculated one from the Alexandria database"}, "ground_state": {"method": "r²SCAN+rVV10", "program": "dft", "energy_above_hull_meV_per_atom": 47, "magnetic_order": "none"}, "notes_on_the_results": {"notes": ["By Löwdin's projections, Br1's p orbital along the axis of Vzz holds 1.94 electrons, and the two across it 1.66 each on average; Br2's p orbital along the axis of Vzz holds 1.26 electrons, and the two across it 1.94 each on average. These counts move charge from anions to cations, so they compare only between sites with like neighbours, and to about 0.03 electron. In our tests such counts followed large changes of a gradient, but not always those of about 10%.", "The remaining notes are on the crystal's structure and ground state.", "The crystal's relaxation began in space group P-1 with 9 atoms in the primitive cell, and ended within 0.03 Å of the higher symmetry of space group C2/m."]}, "run_times": {"this_property": ["r²SCAN+rVV10 single point with electric field gradients (9 atoms, 160 k-points): 5 s on 16 vCPUs (AMD EPYC).", "r²SCAN+rVV10 single point (9 atoms, 160 k-points): 6 s on 16 vCPUs (AMD EPYC).", "Together these used 2.9 vCPU-minutes."]}}